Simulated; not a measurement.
{"formula": "Mg5Cu2Ga5", "space_group": "C2/m", "property": "optical response and colour of a metal", "method": {"name": "r²SCAN", "program": "dft", "known_error": "In our tests on 21 metals, its reflectance near 633 nm missed the measured one by 4 percentage points in the median, but by 19 to 28 in copper, TiN and AuAl₂, and in an earlier test by 38 in VN."}, "notes": ["The spectrum is that of independent particles, without local fields or spin–orbit coupling. The free electrons' damping isn't calculated, but taken as 0.1 eV. The transitions between bands are smeared by 0.1 eV, and their lifetimes, which would smooth peaks and dips, are left out.", "A reflectance is a flat surface's at normal incidence, and the colour is that of its mirror reflection in daylight. They and ε are means over polarisations. The film is free-standing and has that mean ε, and the sunlight is AM1.5G. The sphere is far smaller than the wavelength, and a value for a range is a mean over photon energy. The dip is the lowest clear local minimum from 390 to 750 nm, and its place is only rough.", "The lowest plasmon is taken as the first energy at which ε₁ rises through zero with an ε₂ under 2, or under 5 if that zero is sharp. The strongest peak of energy loss can lie far higher. Over 8 eV ε₁ often grazes zero, so the plasmon can be many eV wide, and another zero could have counted. Its energy hasn't been tested against measurement."], "values": {"unscreened_plasma_energy_of_free_electrons_eV": 6.6, "least_unscreened_plasma_energy_over_polarisations_eV": 5.89, "polarisation_of_plasmon_and_onset": "in the direction in which the crystal conducts best", "lowest_plasmon_eV": 13.26, "interband_onset_eV": null, "reflectance_percent": {"450 nm": 73, "550 nm": 71, "633 nm": 71, "650 nm": 72}, "permittivity_at_633_nm": {"ε1": -17, "ε2": 23}, "dip_in_reflectance": {"wavelength_nm": 580, "reflectance_percent": 70}, "interband_ε2": {"0.5 eV": 98, "0.75 eV": 54, "1 eV": 37, "1.25 eV": 32, "1.5 eV": 32, "2 eV": 22, "3 eV": 12, "5 eV": 3.4}, "plasmonic_quality_−ε1/ε2_at_633_nm": 0.73, "colour_CIELAB": {"L*": 88, "a*": 0, "b*": -2, "C*": 2}, "sunlight_absorbed_by_an_opaque_piece_percent": 24, "daylight_through_a_10_nm_film_percent": 17, "width_of_hyperbolic_range_eV": 0.0, "absorption_of_a_small_sphere_in_water_um2_per_um3": {"400 to 700 nm": 9.5, "700 to 1350 nm": 3.1}, "mean_interband_ε2_from_800_to_2500_nm": 45}, "structure": {"cell": {"a": 14.01, "b": 4.235, "c": 9.393, "beta": 130.74}, "sites": [["Mg", "2a", 0, 0, 0], ["Mg", "4i", 0.1115, 0, 0.4134], ["Mg", "4i", 0.1791, 0, 0.8257], ["Cu", "4i", 0.3494, 0, 0.7696], ["Ga", "2d", 0, 0.5, 0.5], ["Ga", "4i", 0.2629, 0, 0.3168], ["Ga", "4i", 0.4409, 0, 0.1426]], "relaxed_in": "r²SCAN", "starting_structure": "a calculated one from the Alexandria database"}, "ground_state": {"method": "r²SCAN", "program": "dft", "energy_above_hull_meV_per_atom": 62, "magnetic_order": "none"}, "notes_on_the_results": {"notes": ["The free electrons' plasma energy is 6.60 eV (7.4 at 27° from c, 6.4 along b and 5.9 at 14° from a). The plasmon is given for light polarised in the direction in which the crystal conducts best. With the transitions between bands, the lowest plasmon lies at 13.26 eV, where that polarisation's ε₁ rises through zero and ε₂, with the free electrons' part, is 0.30.", "For light polarised in the direction in which the crystal conducts best, the ε₂ of the transitions between bands is already over 1 at 0.3 eV, the lowest energy that is looked at, so no onset is given. A clear window, in which it stays under 1 just above the plasmon, is looked for only where the plasmon lies under 5 eV.", "At 633 nm, by axis, ε is −28 + 18i at 3° from c, −19 + 30i nearly perpendicular to the bc plane and −4.1 + 21i along b. Depending on the polarisation, the reflectance runs from 58 to 83%, a contrast of 25 points.", "The absorption of a small sphere of it in water has no strong, clear peak between 0.5 and 5 eV, but rises to 104 μm² per μm³ by 5 eV. The sphere's plasmon needs ε₁ near −3.5 and a small ε₂."]}, "run_times": {"this_property": ["r²SCAN single point with independent-particle optics (12 atoms, 300 k-points, 142 bands, k·p interpolation between the k-points): 73 s on 16 vCPUs (AMD EPYC)."]}}